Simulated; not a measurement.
{"material": "Ag(111) on LaGaO₃(120) (orthorhombic perovskite structure)", "family": "metal films on oxides and halides", "design": {"metal": "Ag(111)", "substrate": "LaGaO3(120)"}, "interface": "Ag(111) on LaGaO₃(120) (orthorhombic perovskite structure)", "metal_structure": "fcc", "model": "A clean film on a clean face, at 0 K. It is strained to a common cell with at least six of its atoms to a layer, and never to a smaller one or a multiple of that, even where the two lattices match, so it usually meets the face at many different sites. The work of adhesion is the work to part them, or twice the metal's surface energy if that is less. The contact angle follows from it by the Young–Dupré equation.", "method": "r²SCAN+rVV10 with PAW at 450 eV, in the DFT code. The learned potential PET-MAD searched for the face's reconstruction and the film's placing, and DFT relaxed the lowest that it found, with the ceramic's lower half held and the film's outer layers rigid. There is no dipole correction. Each material's crystal and surface energy, and an insulator's band edges, were calculated once beforehand, and aren't among this design's timed runs.", "check_against_measurements": {"summary": "The work of adhesion was compared with published wetting, mostly read at second hand (Harding 1970, Ogino 1973, Li 1992, Gladkikh 2015, and others). Nearly all is of liquid drops, whose works were divided by 0.78, the median ratio of the liquids' measured tensions to the calculated surface energies. On 46 pairs, changes were 0.73 J/m² off, against 0.84 for predicting none, but changes of substrate alone were no better than predicting none, and Fe, Co and Ni on silica came out about 1 J/m² too low. So the least change is supported only for a change of metal. A single contact angle, fitted to all pairs, does better, at 0.60. Pairs that reacted in the laboratory were left out, though some are allowed here, such as Ti on MgO. The angle was not scored, and the height and the barrier are unchecked. Three pairs that were found later, on Y₂O₃ and BaTiO₃, were missed by 0.4 to 0.6 J/m², and leave those figures nearly as they are. Only 16 of the listed crystals were compared, so the rest are unchecked, as are films of Sb, Bi and compounds.", "properties": {"work of adhesion": {"bar": "missed, with an error in a change of 0.73 J/m² where at most 0.45 was allowed, and 73% of signs right where 80% were needed", "least_change_taken_as_resolved": "0.8 J/m²"}}, "failed": {"a work of adhesion's change between two substrates": "an error in a change of 0.68 J/m², against a bar of 0.45 and 0.60 for predicting no change"}}, "known_limit": "The work to part is the strained film's, while the metal's surface energy is the unstrained one. The contact angle, the cap on the work of adhesion and any interface energy therefore mix the two, and may be biased where the strain changes the film's area by over 5%, as it does in this cell. The size of that bias wasn't calculated.", "work_of_adhesion_J_per_m2": 0.79, "work_to_part_J_per_m2": 0.79, "work_to_part_before_sides_relax_J_per_m2": 1.02, "work_to_part_by_PET_MAD_J_per_m2": 0.43, "given_back_as_sides_relax_J_per_m2": {"film": 0.06, "ceramic": 0.18}, "contact_angle_degrees": 111, "metal_surface_energy_J_per_m2": 1.24, "ceramic_surface_energy_mean_of_both_faces_J_per_m2": 1.56, "first_layer_above_highest_ceramic_atom_angstrom": 2.0, "first_layer_to_nearest_ceramic_atom": {"Ag–O": {"least_angstrom": 2.26, "mean_angstrom": 2.92, "film_atoms": 22, "film_atoms_near_the_least": 7, "near_means_within_angstrom": 0.35}, "Ag–La": {"least_angstrom": 3.16, "mean_angstrom": 3.73, "film_atoms": 22, "film_atoms_near_the_least": 7, "near_means_within_angstrom": 0.35}, "Ag–Ga": {"least_angstrom": 2.71, "mean_angstrom": 3.63, "film_atoms": 22, "film_atoms_near_the_least": 2, "near_means_within_angstrom": 0.35}}, "in_the_top_angstrom_of_a_cell_of_the_bare_face": "2 O and 1 La", "area_angstrom2": 147.9, "film_principal_strains": [-0.0052, -0.0603], "angle_as_laid_between_film_shortest_in_plane_bond_and_face_shortest_repeat_degrees": 0.0, "k_mesh": [5, 1, 1], "electron_barrier_with_HSE06_edges_eV": 2.47, "ceramic_HSE06_gap_on_its_mesh_eV": 5.53, "barrier_range_over_the_middle_atoms_eV": 0.53, "barrier_definition": "The bulk's HSE06 conduction edge, lined up on the electrostatic potential at the slab's middle atoms, less the slab's r²SCAN+rVV10 Fermi level. The range is the span of those atoms' line-ups. That span is between single sites of a thin, relaxed slab, and isn't the mean's error. In 173 test designs the innermost atoms alone moved the mean by at most about 0.25 eV.", "bulk_HSE06_and_r2SCAN_edges_seconds_on_16_CPUs": 175, "crystals": ["LaGaO₃ is indexed in Pnma, with a = 5.481 Å, b = 7.755 Å, c = 5.508 Å, as DFT relaxed it. It started from the Crystallography Open Database's entry 1526869, which PET-MAD relaxed first."], "structure_relaxed_by_PET_MAD": {"cell_angstrom": [[0.0, 5.508, 0.0], [-26.856, 0.0, 0.0], [0.0, 0.0, 29.826]], "elements": ["O", "O", "O", "O", "La", "La", "O", "O", "Ga", "Ga", "Ga", "Ga", "O", "O", "La", "La", "O", "O", "O", "O", "O", "O", "O", "O", "La", "La", "O", "O", "Ga", "Ga", "Ga", "Ga", "O", "O", "La", "La", "O", "O", "O", "O", "O", "O", "O", "O", "La", "La", "O", "O", "Ga", "Ga", "Ga", "Ga", "O", "O", "La", "La", "O", "O", "O", "O", "O", "O", "O", "O", "La", "La", "O", "O", "Ga", "Ga", "Ga", "Ga", "O", "O", "La", "La", "O", "O", "O", "O", "O", "O", "O", "O", "La", "La", "O", "O", "Ga", "Ga", "Ga", "Ga", "O", "O", "La", "La", "O", "O", "O", "O", "O", "O", "O", "O", "La", "La", "O", "O", "Ga", "Ga", "Ga", "Ga", "O", "O", "La", "La", "O", "O", "O", "O", "Ag", "Ag", "Ag", "Ag", "Ag", "Ag", "Ag", "Ag", "Ag", "Ag", "Ag", "Ag", "Ag", "Ag", "Ag", "Ag", "Ag", "Ag", "Ag", "Ag", "Ag", "Ag", "Ag", "Ag", "Ag", "Ag", "Ag", "Ag", "Ag", "Ag", "Ag", "Ag", "Ag", "Ag", "Ag", "Ag", "Ag", "Ag", "Ag", "Ag", "Ag", "Ag", "Ag", "Ag", "Ag", "Ag", "Ag", "Ag", "Ag", "Ag", "Ag", "Ag", "Ag", "Ag", "Ag", "Ag", "Ag", "Ag", "Ag", "Ag", "Ag", "Ag", "Ag", "Ag", "Ag", "Ag", "Ag", "Ag", "Ag", "Ag", "Ag", "Ag", "Ag", "Ag", "Ag", "Ag", "Ag", "Ag", "Ag", "Ag", "Ag", "Ag", "Ag", "Ag", "Ag", "Ag", "Ag", "Ag"], "positions_angstrom": [[-12.5, 0.548, 5.5], [-25.928, 0.548, 5.5], [-5.732, 4.667, 5.714], [-19.16, 4.667, 5.714], [-1.047, 5.444, 6.384], [-14.475, 5.444, 6.384], [-7.574, 2.326, 6.558], [-21.003, 2.326, 6.558], [-11.152, 5.506, 6.522], [-24.58, 5.506, 6.522], [-4.421, 0.019, 6.577], [-17.849, 0.019, 6.577], [-0.87, 3.146, 6.55], [-14.298, 3.146, 6.55], [-7.69, 0.042, 6.486], [-21.118, 0.042, 6.486], [-3.196, 1.364, 6.61], [-16.624, 1.364, 6.61], [-9.814, 4.277, 6.776], [-23.242, 4.277, 6.776], [-10.318, 1.453, 7.332], [-23.746, 1.453, 7.332], [-3.433, 4.195, 7.437], [-16.861, 4.195, 7.437], [-12.398, 2.671, 7.899], [-25.826, 2.671, 7.899], [-5.589, 0.497, 8.012], [-19.017, 0.497, 8.012], [-2.248, 2.703, 7.809], [-15.676, 2.703, 7.809], [-8.956, 2.759, 7.796], [-22.384, 2.759, 7.796], [-12.283, 5.054, 8.016], [-25.711, 5.054, 8.016], [-5.59, 2.873, 7.903], [-19.018, 2.873, 7.903], [-1.051, 1.226, 8.467], [-14.479, 1.226, 8.467], [-7.623, 4.105, 8.588], [-21.051, 4.105, 8.588], [-8.114, 1.268, 8.983], [-21.542, 1.268, 8.983], [-1.228, 4.042, 9.093], [-14.656, 4.042, 9.093], [-10.095, 0.018, 9.54], [-23.523, 0.018, 9.54], [-3.394, 2.343, 9.405], [-16.822, 2.343, 9.405], [-6.724, 0.02, 9.611], [-20.152, 0.02, 9.611], [-0.018, 5.489, 9.59], [-13.446, 5.489, 9.59], [-10.064, 3.145, 9.445], [-23.492, 3.145, 9.445], [-3.258, 5.47, 9.649], [-16.686, 5.47, 9.649], [-12.252, 1.498, 10.022], [-25.68, 1.498, 10.022], [-5.337, 4.251, 10.165], [-18.765, 4.251, 10.165], [-5.856, 1.491, 10.596], [-19.276, 1.489, 10.596], [-12.387, 4.224, 10.697], [-25.814, 4.226, 10.699], [-7.945, 2.727, 10.992], [-21.377, 2.73, 10.984], [-1.131, 0.36, 11.19], [-14.546, 0.365, 11.203], [-11.194, 2.733, 11.08], [-24.623, 2.731, 11.084], [-4.471, 2.773, 11.049], [-17.901, 2.776, 11.048], [-7.786, 5.124, 11.258], [-21.21, 5.126, 11.24], [-1.083, 2.761, 11.12], [-14.524, 2.765, 11.111], [-9.961, 1.316, 11.581], [-23.375, 1.316, 11.577], [-3.101, 4.011, 11.676], [-16.531, 4.025, 11.674], [-3.549, 1.343, 12.063], [-16.961, 1.352, 12.062], [-10.119, 4.013, 12.17], [-23.536, 4.005, 12.156], [-5.601, 0.126, 12.782], [-19.045, 0.128, 12.778], [-12.298, 2.288, 12.744], [-25.713, 2.274, 12.742], [-2.229, -0.008, 12.834], [-15.674, -0.0, 12.837], [-8.942, 5.501, 12.834], [-22.359, 5.494, 12.812], [-5.557, 3.247, 12.737], [-18.956, 3.239, 12.73], [-12.276, 5.39, 12.859], [-25.688, 5.385, 12.873], [-7.805, 1.534, 13.23], [-21.2, 1.522, 13.219], [-0.967, 4.1, 13.305], [-14.425, 4.098, 13.31], [-1.288, 1.437, 13.791], [-14.734, 1.429, 13.836], [-7.931, 4.223, 14.048], [-21.332, 4.218, 13.979], [-3.389, 2.808, 14.109], [-16.833, 2.818, 14.11], [-10.293, 0.415, 14.145], [-23.672, 0.399, 14.138], [-6.766, 2.794, 14.143], [-20.18, 2.803, 14.125], [-0.039, 2.755, 14.237], [-13.488, 2.752, 14.22], [-3.589, 5.095, 14.12], [-17.051, 5.118, 14.129], [-10.079, 2.71, 14.194], [-23.471, 2.698, 14.187], [-5.469, 1.761, 14.935], [-18.908, 1.798, 14.977], [-12.133, 3.78, 14.944], [-25.492, 3.789, 14.876], [-17.698, 5.144, 16.89], [-17.72, 7.901, 17.215], [-20.178, 6.672, 16.977], [-22.633, 5.425, 16.792], [-20.176, 9.446, 17.103], [-22.579, 8.164, 17.243], [-25.063, 6.926, 17.139], [-27.501, 5.704, 16.928], [-25.076, 9.686, 17.109], [-27.535, 8.437, 17.014], [-29.92, 7.193, 17.241], [-32.378, 5.925, 16.939], [-29.938, 9.964, 17.07], [-32.379, 8.688, 17.092], [-34.827, 7.406, 17.119], [-37.24, 6.122, 16.96], [-34.818, 10.149, 16.812], [-37.216, 8.89, 17.313], [-39.678, 7.63, 17.069], [-15.257, 6.398, 16.955], [-39.69, 10.401, 16.977], [-15.268, 9.136, 17.106], [-16.158, 5.007, 19.476], [-16.141, 7.744, 19.559], [-18.601, 6.49, 19.512], [-21.06, 5.278, 19.44], [-18.588, 9.271, 19.537], [-21.009, 8.016, 19.579], [-23.477, 6.762, 19.55], [-25.93, 5.514, 19.509], [-23.492, 9.539, 19.527], [-25.925, 8.276, 19.543], [-28.343, 7.006, 19.572], [-30.819, 5.768, 19.533], [-28.357, 9.77, 19.493], [-30.811, 8.534, 19.57], [-33.236, 7.259, 19.537], [-35.684, 5.976, 19.458], [-33.256, 10.033, 19.404], [-35.654, 8.745, 19.608], [-38.125, 7.489, 19.563], [-40.567, 6.236, 19.461], [-38.141, 10.27, 19.549], [-40.558, 9.0, 19.536], [-14.556, 4.855, 21.973], [-14.556, 7.609, 21.973], [-16.998, 6.357, 21.973], [-19.439, 5.106, 21.973], [-16.998, 9.111, 21.973], [-19.439, 7.86, 21.973], [-21.881, 6.608, 21.973], [-24.322, 5.356, 21.973], [-21.881, 9.362, 21.973], [-24.322, 8.11, 21.973], [-26.764, 6.858, 21.973], [-29.205, 5.606, 21.973], [-26.764, 9.612, 21.973], [-29.205, 8.36, 21.973], [-31.646, 7.108, 21.973], [-34.088, 5.857, 21.973], [-31.646, 9.862, 21.973], [-34.088, 8.61, 21.973], [-36.529, 7.359, 21.973], [-38.971, 6.107, 21.973], [-36.529, 10.112, 21.973], [-38.971, 8.861, 21.973], [-17.811, 5.022, 24.326], [-17.811, 7.776, 24.326], [-20.253, 6.524, 24.326], [-22.694, 5.272, 24.326], [-20.253, 9.278, 24.326], [-22.694, 8.026, 24.326], [-25.136, 6.775, 24.326], [-27.577, 5.523, 24.326], [-25.136, 9.528, 24.326], [-27.577, 8.277, 24.326], [-30.019, 7.025, 24.326], [-32.46, 5.773, 24.326], [-30.019, 9.779, 24.326], [-32.46, 8.527, 24.326], [-34.902, 7.275, 24.326], [-37.343, 6.024, 24.326], [-34.902, 10.029, 24.326], [-37.343, 8.777, 24.326], [-39.785, 7.526, 24.326], [-15.37, 6.274, 24.326], [-39.785, 10.279, 24.326], [-15.37, 9.028, 24.326]]}, "structure_relaxed_by_DFT": {"cell_angstrom": [[0.0, 5.508, 0.0], [-26.856, 0.0, 0.0], [0.0, 0.0, 29.826]], "elements": ["O", "O", "O", "O", "La", "La", "O", "O", "Ga", "Ga", "Ga", "Ga", "O", "O", "La", "La", "O", "O", "O", "O", "O", "O", "O", "O", "La", "La", "O", "O", "Ga", "Ga", "Ga", "Ga", "O", "O", "La", "La", "O", "O", "O", "O", "O", "O", "O", "O", "La", "La", "O", "O", "Ga", "Ga", "Ga", "Ga", "O", "O", "La", "La", "O", "O", "O", "O", "O", "O", "O", "O", "La", "La", "O", "O", "Ga", "Ga", "Ga", "Ga", "O", "O", "La", "La", "O", "O", "O", "O", "O", "O", "O", "O", "La", "La", "O", "O", "Ga", "Ga", "Ga", "Ga", "O", "O", "La", "La", "O", "O", "O", "O", "O", "O", "O", "O", "La", "La", "O", "O", "Ga", "Ga", "Ga", "Ga", "O", "O", "La", "La", "O", "O", "O", "O", "Ag", "Ag", "Ag", "Ag", "Ag", "Ag", "Ag", "Ag", "Ag", "Ag", "Ag", "Ag", "Ag", "Ag", "Ag", "Ag", "Ag", "Ag", "Ag", "Ag", "Ag", "Ag", "Ag", "Ag", "Ag", "Ag", "Ag", "Ag", "Ag", "Ag", "Ag", "Ag", "Ag", "Ag", "Ag", "Ag", "Ag", "Ag", "Ag", "Ag", "Ag", "Ag", "Ag", "Ag", "Ag", "Ag", "Ag", "Ag", "Ag", "Ag", "Ag", "Ag", "Ag", "Ag", "Ag", "Ag", "Ag", "Ag", "Ag", "Ag", "Ag", "Ag", "Ag", "Ag", "Ag", "Ag", "Ag", "Ag", "Ag", "Ag", "Ag", "Ag", "Ag", "Ag", "Ag", "Ag", "Ag", "Ag", "Ag", "Ag", "Ag", "Ag", "Ag", "Ag", "Ag", "Ag", "Ag", "Ag"], "positions_angstrom": [[-12.5, 0.548, 5.5], [-25.928, 0.548, 5.5], [-5.732, 4.667, 5.714], [-19.16, 4.667, 5.714], [-1.047, 5.444, 6.384], [-14.475, 5.444, 6.384], [-7.574, 2.326, 6.558], [-21.003, 2.326, 6.558], [-11.152, 5.506, 6.522], [-24.58, 5.506, 6.522], [-4.421, 0.019, 6.577], [-17.849, 0.019, 6.577], [-0.87, 3.146, 6.55], [-14.298, 3.146, 6.55], [-7.69, 0.042, 6.486], [-21.118, 0.042, 6.486], [-3.196, 1.364, 6.61], [-16.624, 1.364, 6.61], [-9.814, 4.277, 6.776], [-23.242, 4.277, 6.776], [-10.318, 1.453, 7.332], [-23.746, 1.453, 7.332], [-3.433, 4.195, 7.437], [-16.861, 4.195, 7.437], [-12.398, 2.671, 7.899], [-25.826, 2.671, 7.899], [-5.589, 0.497, 8.012], [-19.017, 0.497, 8.012], [-2.248, 2.703, 7.809], [-15.676, 2.703, 7.809], [-8.956, 2.759, 7.796], [-22.384, 2.759, 7.796], [-12.283, 5.054, 8.016], [-25.711, 5.054, 8.016], [-5.59, 2.873, 7.903], [-19.018, 2.873, 7.903], [-1.051, 1.226, 8.467], [-14.479, 1.226, 8.467], [-7.623, 4.105, 8.588], [-21.051, 4.105, 8.588], [-8.114, 1.268, 8.983], [-21.542, 1.268, 8.983], [-1.228, 4.042, 9.093], [-14.656, 4.042, 9.093], [-10.095, 0.018, 9.54], [-23.523, 0.018, 9.54], [-3.394, 2.343, 9.405], [-16.822, 2.343, 9.405], [-6.724, 0.02, 9.611], [-20.152, 0.02, 9.611], [-0.018, 5.489, 9.59], [-13.446, 5.489, 9.59], [-10.064, 3.145, 9.445], [-23.492, 3.145, 9.445], [-3.258, 5.47, 9.649], [-16.686, 5.47, 9.649], [-12.252, 1.498, 10.022], [-25.68, 1.498, 10.022], [-5.337, 4.251, 10.165], [-18.765, 4.251, 10.165], [-5.867, 1.497, 10.576], [-19.281, 1.491, 10.576], [-12.388, 4.228, 10.692], [-25.808, 4.229, 10.69], [-7.921, 2.743, 10.994], [-21.349, 2.743, 10.99], [-1.142, 0.361, 11.161], [-14.554, 0.366, 11.184], [-11.192, 2.743, 11.071], [-24.618, 2.739, 11.073], [-4.47, 2.764, 11.041], [-17.895, 2.77, 11.038], [-7.794, 5.126, 11.241], [-21.214, 5.124, 11.223], [-1.062, 2.748, 11.141], [-14.495, 2.755, 11.136], [-9.957, 1.333, 11.575], [-23.369, 1.33, 11.584], [-3.095, 3.993, 11.679], [-16.526, 4.019, 11.674], [-3.583, 1.305, 12.033], [-16.981, 1.327, 12.036], [-10.12, 4.046, 12.143], [-23.533, 4.04, 12.127], [-5.617, 0.111, 12.774], [-19.046, 0.116, 12.756], [-12.31, 2.309, 12.744], [-25.709, 2.285, 12.741], [-2.229, -0.014, 12.822], [-15.672, 0.0, 12.83], [-8.948, 5.516, 12.816], [-22.348, 5.503, 12.798], [-5.58, 3.243, 12.718], [-18.976, 3.239, 12.702], [-12.292, 5.414, 12.858], [-25.686, 5.404, 12.85], [-7.798, 1.527, 13.212], [-21.168, 1.507, 13.196], [-0.931, 4.14, 13.296], [-14.42, 4.116, 13.321], [-1.32, 1.498, 13.666], [-14.748, 1.465, 13.75], [-7.927, 4.218, 14.017], [-21.331, 4.202, 13.952], [-3.394, 2.785, 14.066], [-16.824, 2.811, 14.062], [-10.276, 0.443, 14.148], [-23.62, 0.406, 14.173], [-6.772, 2.778, 14.147], [-20.174, 2.792, 14.124], [-0.057, 2.78, 14.275], [-13.498, 2.776, 14.28], [-3.58, 5.076, 14.128], [-17.058, 5.114, 14.132], [-10.088, 2.74, 14.132], [-23.488, 2.719, 14.123], [-5.459, 1.717, 14.877], [-18.879, 1.798, 14.944], [-12.102, 3.87, 14.876], [-25.46, 3.842, 14.819], [-17.687, 5.122, 16.773], [-17.717, 7.879, 17.138], [-20.192, 6.662, 16.97], [-22.629, 5.46, 16.426], [-20.179, 9.435, 16.984], [-22.579, 8.195, 17.177], [-25.057, 6.96, 17.039], [-27.494, 5.721, 16.928], [-25.043, 9.721, 17.015], [-27.524, 8.447, 16.91], [-29.917, 7.223, 17.164], [-32.371, 5.936, 16.862], [-29.93, 9.987, 16.929], [-32.369, 8.697, 17.026], [-34.825, 7.416, 17.031], [-37.23, 6.106, 16.768], [-34.805, 10.144, 16.708], [-37.215, 8.87, 17.22], [-39.68, 7.6, 16.95], [-15.251, 6.368, 16.862], [-39.671, 10.375, 16.915], [-15.246, 9.094, 16.999], [-16.163, 4.994, 19.317], [-16.139, 7.733, 19.433], [-18.605, 6.477, 19.399], [-21.079, 5.264, 19.298], [-18.6, 9.268, 19.394], [-21.008, 8.007, 19.46], [-23.478, 6.754, 19.402], [-25.93, 5.518, 19.388], [-23.502, 9.54, 19.4], [-25.931, 8.28, 19.407], [-28.345, 7.01, 19.458], [-30.817, 5.771, 19.388], [-28.363, 9.772, 19.35], [-30.817, 8.541, 19.448], [-33.243, 7.258, 19.41], [-35.697, 5.967, 19.302], [-33.26, 10.038, 19.306], [-35.656, 8.739, 19.475], [-38.136, 7.473, 19.417], [-40.571, 6.217, 19.346], [-38.138, 10.26, 19.411], [-40.551, 8.986, 19.404], [-14.543, 4.878, 21.798], [-14.543, 7.632, 21.798], [-16.985, 6.38, 21.798], [-19.426, 5.128, 21.798], [-16.985, 9.134, 21.798], [-19.426, 7.882, 21.798], [-21.868, 6.63, 21.798], [-24.309, 5.379, 21.798], [-21.868, 9.384, 21.798], [-24.309, 8.133, 21.798], [-26.75, 6.881, 21.798], [-29.192, 5.629, 21.798], [-26.75, 9.635, 21.798], [-29.192, 8.383, 21.798], [-31.634, 7.131, 21.798], [-34.075, 5.88, 21.798], [-31.634, 9.885, 21.798], [-34.075, 8.633, 21.798], [-36.516, 7.382, 21.798], [-38.958, 6.13, 21.798], [-36.516, 10.135, 21.798], [-38.958, 8.884, 21.798], [-17.798, 5.045, 24.15], [-17.798, 7.799, 24.15], [-20.24, 6.547, 24.15], [-22.681, 5.295, 24.15], [-20.24, 9.301, 24.15], [-22.681, 8.049, 24.15], [-25.123, 6.797, 24.15], [-27.564, 5.546, 24.15], [-25.123, 9.551, 24.15], [-27.564, 8.299, 24.15], [-30.006, 7.048, 24.15], [-32.447, 5.796, 24.15], [-30.006, 9.802, 24.15], [-32.447, 8.55, 24.15], [-34.889, 7.298, 24.15], [-37.33, 6.046, 24.15], [-34.889, 10.052, 24.15], [-37.33, 8.8, 24.15], [-39.772, 7.548, 24.15], [-15.357, 6.297, 24.15], [-39.772, 10.302, 24.15], [-15.357, 9.05, 24.15]]}, "run_times": ["search of a film's placings with PET-MAD (208 atoms): 153 s on 16 vCPUs (AMD EPYC).", "r²SCAN+rVV10 relaxation of a slab, 5 runs (88 to 208 atoms): 87 to 1,225 s each on 16 vCPUs (AMD EPYC, Intel Xeon).", "r²SCAN+rVV10 levels of a slab (208 atoms): 249 s on 16 vCPUs (Intel Xeon)."]}